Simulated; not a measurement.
{"material": "amorphous SiO₂/largely crystalline HfO₂ with an oxide layer of 50% Ga and 50% Sn, at 3.6×10¹⁴ cations/cm²", "family": "thinner and thicker dipole layers between amorphous silica and largely crystalline hafnia", "design": {"dopant": "Sn", "codopant": "Ga", "share": 50, "cations": 4}, "added_cations_1e14_per_cm2": {"Ga": 1.81, "Sn": 1.81}, "method": "Learned potentials made this structure. NEP89 quenched the two films, and PET-MAD relaxed them, and then, with every mass set to 25 u, melted the middle of the stack at 5000 K, held it at 3200 K for 4.5 ps, cooled it to 1400 K in 9 ps and then to 100 K, and relaxed it. r²SCAN at 500 eV (PAW, Γ point, dipole correction) then relaxed it for up to 12 steps, towards 0.12 eV/Å. Atoms tagged 0 stayed where the potentials put them, and those tagged 2 moved as one body. The undoped stacks' and crystalline oxides' values were calculated beforehand in the DFT code, with the same PAW files. A threshold shift is the vacuum step of a blank, which is the same stack with a layer of HfO₂, less this stack's. The blank's layer has as many cations as this one. What HSE06 adds to the blank is taken from a blank with eight. No cell was tested for whether bonds still join the silica to the hafnia.", "check_against_measurements": "At this dose the method failed its check. With La, Al and Y, mean shifts from the blank were 0.165 V off, where predicting no shift gives 0.166, though the three came out in the measured order. From the stack with no layer, which wasn't the check's zero, they were 0.05 V off. The measured values were interpolated or scaled from other doses, and the other elements and quantities are unchecked at this one. No measured shift was compared for Ga. No measured shift was compared for Sn.", "limits": "There is no silicon channel, gate metal or fixed charge, and the layer was put at the interface by hand. The potentials have no explicit long-range electrostatics. PET-MAD's energies favour large dipoles more than r²SCAN's do, so it probably exaggerates differences between layers. The slab's free faces can set its gap. The melt's height is fixed by an assumed volume for each oxide, which the added thickness mostly repeats.", "note": "This is one small glass. Its step scatters from glass to glass by 0.6 to 1.2 V, depending on the layer, so only the mean of many is a prediction. A state's shares are as the DFT code divides it among the atoms, and another division would give other shares.", "zero_of_the_shifts": "The blank only adds HfO₂ to HfO₂, which should shift nothing, yet its vacuum step lies 0.21 ± 0.05 V from that of the stack with no layer, for an unknown cause. So the zero of these shifts is unsure by about that much, and those from the blank were mostly more negative than the measured ones.", "threshold_shift_of_all_cells_V": {"mean": 0.028, "standard_error": 0.079, "cells": 119, "mean_from_the_stack_with_no_layer": 0.277}, "r2SCAN": {"vacuum_step_hafnia_less_silica_eV": -0.474, "slab_gap_eV": 3.063, "highest_filled_state_shares": {"O": 0.96, "Si": 0.01, "Hf": 0.02, "Sn": 0.0, "Ga": 0.01}, "lowest_empty_state_shares": {"O": 0.57, "Si": 0.03, "Hf": 0.06, "Sn": 0.27, "Ga": 0.08}, "threshold_shift_V": -1.036, "largest_force_left_eV_per_angstrom": 0.203, "dopants": {"Ga": {"effective_coordination_number": 3.77, "oxygen_bond_angstrom": 1.826, "share_of_its_oxygens_on_Si": 0.57, "share_of_its_oxygens_on_Hf": 0.29}, "Sn": {"effective_coordination_number": 5.0, "oxygen_bond_angstrom": 2.043, "share_of_its_oxygens_on_Si": 0.18, "share_of_its_oxygens_on_Hf": 0.82}}, "Si_O_Si_bridges": 43, "oxygens_on_one_Si": 10, "O_O_bonds": 0}, "structure_from_the_learned_potentials": {"cell_angstrom": [10.5, 10.5, 28.0], "elements": "O O O O O O Si O Si Si Si O O O O O Si Si Si O O O O O O Si Si Si O O O Si O O O O Si O O O O Si O O O O Si Si O O Si Si O O Si O O O O O Si Si Si Si O O O Si O O O Si O O Hf O O Hf O Hf O O O Hf O Hf O O O O Hf O Hf Hf Hf Hf O O O O O O Hf O O O Hf O Hf O O O O Hf O O Hf Hf O O O Hf O O Hf O Hf O O O Hf Hf O O O Hf Hf O O O O Hf O O O Sn O Ga O O Sn O O Ga O", "tags": "10111001101101000101001001100010000101111001000010001111001111100101010121112212222122111221211121121122211112112222121221122112211122122111222111111111111", "positions_angstrom": [[7.857, 2.777, 9.698], [5.072, 6.774, 6.618], [4.982, 6.5, 10.139], [1.311, 2.635, 13.764], [3.197, 7.587, 11.459], [7.881, 7.636, 6.281], [1.552, 8.604, 6.623], [6.595, 7.646, 11.262], [4.175, 5.09, 9.859], [4.148, 9.952, 6.456], [9.732, 0.016, 11.299], [2.946, 5.035, 10.863], [2.979, 3.093, 6.525], [5.722, 1.645, 11.683], [3.766, 5.393, 8.348], [9.77, 1.144, 8.712], [4.413, 2.364, 6.757], [4.866, 7.702, 11.76], [8.202, 1.289, 9.116], [5.166, 3.844, 10.162], [1.189, 4.68, 8.107], [5.832, 3.13, 6.449], [3.865, 0.636, 13.274], [2.469, 7.542, 7.488], [9.342, 5.638, 5.56], [2.092, 6.387, 11.305], [4.561, 0.401, 11.855], [9.357, 4.074, 6.006], [6.7, 7.83, 8.472], [0.802, 9.751, 7.487], [1.083, 6.6, 10.017], [0.252, 5.694, 8.968], [4.373, 0.968, 5.908], [9.897, 6.681, 7.967], [2.63, 5.498, 6.025], [7.357, 5.574, 9.512], [3.447, 0.871, 8.91], [10.114, 1.496, 11.944], [0.38, 10.047, 10.189], [7.376, 4.089, 11.616], [1.31, 5.981, 12.615], [7.42, 2.819, 6.728], [1.883, 1.278, 8.726], [5.062, 3.956, 12.769], [0.444, 3.66, 5.918], [4.423, 2.023, 8.345], [1.805, 4.212, 6.65], [0.62, 0.262, 8.726], [8.32, 8.769, 14.995], [3.784, 10.035, 8.048], [9.432, 7.019, 6.427], [6.34, 7.835, 6.895], [5.0, 9.34, 11.886], [9.727, 4.756, 9.914], [6.56, 6.944, 9.823], [5.9, 6.851, 16.176], [8.34, 2.939, 5.32], [7.462, 1.465, 7.662], [4.936, 6.659, 13.057], [3.699, 0.631, 10.49], [5.805, 3.252, 11.54], [8.189, 4.3, 10.057], [5.09, 5.218, 13.806], [3.541, 6.37, 7.073], [8.438, 3.956, 7.404], [8.26, 0.254, 10.402], [2.795, 9.296, 5.75], [10.295, 2.143, 13.433], [5.598, 9.187, 6.33], [9.713, 9.525, 12.546], [0.24, 7.899, 5.884], [3.159, 0.087, 14.687], [7.791, 3.198, 20.661], [4.03, 4.766, 14.954], [2.412, 6.774, 18.617], [3.923, 9.377, 15.471], [7.791, 10.2, 20.662], [3.953, 1.445, 21.159], [0.884, 5.0, 15.444], [1.287, 6.694, 22.254], [7.835, 1.447, 22.619], [10.319, 6.696, 20.86], [10.318, 3.196, 20.862], [7.343, 3.494, 18.515], [2.582, 4.944, 22.63], [1.288, 3.194, 22.254], [1.193, 1.253, 18.816], [3.744, 1.788, 18.994], [8.795, 6.294, 16.779], [7.834, 4.946, 22.617], [6.542, 3.193, 22.248], [3.889, 8.223, 18.943], [9.205, 4.945, 21.146], [2.073, 2.965, 18.655], [10.18, 4.75, 17.135], [7.272, 10.377, 18.451], [0.141, 1.444, 22.675], [3.31, 3.503, 17.085], [10.471, 10.188, 16.723], [5.395, 1.443, 22.68], [5.322, 10.355, 17.504], [6.427, 1.723, 18.823], [1.288, 10.193, 22.255], [0.141, 4.946, 22.676], [2.541, 6.698, 20.673], [8.972, 4.957, 19.003], [4.76, 5.12, 17.193], [3.467, 6.708, 16.918], [4.771, 1.738, 17.346], [10.317, 10.194, 20.863], [1.146, 8.232, 18.527], [0.753, 2.845, 16.751], [5.066, 10.194, 20.867], [6.542, 6.693, 22.248], [2.582, 1.448, 22.631], [5.394, 8.443, 22.679], [4.752, 8.437, 17.073], [9.205, 1.445, 21.147], [3.805, 5.066, 19.022], [2.54, 3.199, 20.671], [7.792, 6.698, 20.661], [7.876, 6.87, 18.567], [6.439, 5.346, 18.462], [2.582, 8.447, 22.628], [3.954, 8.444, 21.157], [9.034, 8.603, 19.035], [10.247, 9.479, 14.552], [5.395, 4.944, 22.679], [7.834, 8.446, 22.616], [9.019, 6.142, 13.81], [0.296, 9.981, 18.666], [2.264, 3.414, 15.287], [0.14, 8.443, 22.676], [5.066, 3.194, 20.867], [7.8, 0.536, 16.708], [6.542, 10.193, 22.249], [9.205, 8.444, 21.146], [3.374, 1.478, 15.639], [9.114, 1.034, 18.898], [0.558, 7.786, 14.971], [5.066, 6.693, 20.865], [3.953, 4.944, 21.158], [2.54, 10.2, 20.672], [8.726, 3.302, 17.019], [1.633, 10.277, 14.367], [9.54, 1.468, 16.652], [5.906, 3.388, 16.968], [0.408, 6.256, 14.13], [6.686, 5.2, 14.315], [9.764, 1.144, 14.625], [7.685, 6.986, 15.185], [9.327, 3.405, 13.624], [6.615, 8.349, 18.165], [8.139, 4.626, 13.296], [1.164, 4.961, 18.434]]}, "structure_after_r2SCAN": {"cell_angstrom": [10.5, 10.5, 28.0], "elements": "O O O O O O Si O Si Si Si O O O O O Si Si Si O O O O O O Si Si Si O O O Si O O O O Si O O O O Si O O O O Si Si O O Si Si O O Si O O O O O Si Si Si Si O O O Si O O O Si O O Hf O O Hf O Hf O O O Hf O Hf O O O O Hf O Hf Hf Hf Hf O O O O O O Hf O O O Hf O Hf O O O O Hf O O Hf Hf O O O Hf O O Hf O Hf O O O Hf Hf O O O Hf Hf O O O O Hf O O O Sn O Ga O O Sn O O Ga O", "tags": "10111001101101000101001001100010000101111001000010001111001111100101010121112212222122111221211121121122211112112222121221122112211122122111222111111111111", "positions_angstrom": [[7.912, 2.809, 9.7], [5.072, 6.774, 6.618], [5.152, 6.286, 10.119], [1.262, 2.998, 13.514], [3.351, 7.836, 11.12], [7.881, 7.636, 6.281], [1.552, 8.604, 6.623], [6.42, 7.98, 11.095], [4.155, 5.075, 9.86], [4.148, 9.952, 6.456], [9.71, 0.117, 11.232], [2.942, 5.228, 10.891], [2.979, 3.093, 6.525], [5.73, 1.778, 11.777], [3.766, 5.393, 8.348], [9.77, 1.144, 8.712], [4.413, 2.364, 6.757], [4.864, 8.051, 11.78], [8.202, 1.289, 9.116], [5.022, 3.738, 10.144], [1.189, 4.68, 8.107], [5.832, 3.13, 6.449], [3.602, 1.075, 13.127], [2.469, 7.542, 7.488], [9.342, 5.638, 5.56], [2.168, 6.667, 11.158], [4.516, 0.63, 11.908], [9.357, 4.074, 6.006], [6.7, 7.83, 8.472], [0.802, 9.751, 7.487], [1.104, 6.699, 9.909], [0.252, 5.694, 8.968], [4.373, 0.968, 5.908], [9.897, 6.681, 7.967], [2.63, 5.498, 6.025], [7.583, 5.735, 9.639], [3.447, 0.871, 8.91], [10.129, 1.63, 11.745], [0.365, 10.044, 10.178], [7.271, 4.177, 11.57], [1.415, 6.6, 12.54], [7.42, 2.819, 6.728], [1.883, 1.278, 8.726], [4.985, 4.181, 12.699], [0.444, 3.66, 5.918], [4.423, 2.023, 8.345], [1.805, 4.212, 6.65], [0.62, 0.262, 8.726], [8.023, 9.26, 14.797], [3.784, 10.035, 8.048], [9.432, 7.019, 6.427], [6.34, 7.835, 6.895], [4.964, 9.608, 12.214], [9.811, 4.719, 9.93], [6.562, 6.977, 9.828], [5.696, 7.334, 15.856], [8.34, 2.939, 5.32], [7.462, 1.465, 7.662], [4.909, 6.941, 12.98], [3.77, 0.645, 10.465], [5.75, 3.37, 11.544], [8.248, 4.327, 10.11], [5.025, 5.48, 13.675], [3.541, 6.37, 7.073], [8.438, 3.956, 7.404], [8.216, 0.257, 10.371], [2.795, 9.296, 5.75], [10.265, 2.508, 13.121], [5.598, 9.187, 6.33], [9.604, 9.686, 12.503], [0.24, 7.899, 5.884], [2.874, 0.582, 14.526], [7.548, 3.812, 20.366], [3.872, 5.168, 14.755], [2.2, 7.36, 18.317], [3.652, 9.868, 15.259], [7.547, 10.813, 20.366], [3.709, 2.058, 20.863], [0.666, 5.464, 15.131], [1.044, 7.307, 21.958], [7.591, 2.06, 22.323], [10.076, 7.309, 20.564], [10.075, 3.809, 20.566], [7.137, 4.051, 18.214], [2.338, 5.558, 22.334], [1.044, 3.807, 21.958], [0.948, 1.849, 18.572], [3.498, 2.35, 18.729], [8.594, 6.844, 16.502], [7.591, 5.559, 22.321], [6.298, 3.806, 21.952], [3.679, 8.803, 18.638], [8.961, 5.558, 20.85], [1.839, 3.546, 18.392], [9.977, 5.326, 16.853], [7.052, 10.948, 18.156], [-0.102, 2.057, 22.379], [3.09, 4.046, 16.841], [10.224, 10.77, 16.494], [5.152, 2.056, 22.384], [5.124, 10.901, 17.215], [6.193, 2.286, 18.544], [1.044, 10.806, 21.959], [-0.103, 5.559, 22.38], [2.298, 7.311, 20.377], [8.767, 5.528, 18.704], [4.547, 5.664, 16.94], [3.264, 7.249, 16.626], [4.551, 2.281, 17.108], [10.074, 10.807, 20.567], [0.954, 8.84, 18.229], [0.517, 3.396, 16.513], [4.822, 10.807, 20.571], [6.298, 7.306, 21.952], [2.339, 2.061, 22.335], [5.151, 9.056, 22.384], [4.566, 8.966, 16.8], [8.961, 2.058, 20.851], [3.583, 5.659, 18.742], [2.296, 3.812, 20.375], [7.549, 7.311, 20.365], [7.675, 7.446, 18.282], [6.246, 5.908, 18.17], [2.339, 9.06, 22.332], [3.711, 9.057, 20.861], [8.814, 9.214, 18.739], [9.995, 9.928, 14.493], [5.151, 5.557, 22.383], [7.59, 9.059, 22.32], [8.854, 6.545, 13.575], [0.094, 10.566, 18.434], [2.066, 3.904, 15.05], [-0.103, 9.056, 22.38], [4.822, 3.807, 20.571], [7.58, 1.122, 16.407], [6.298, 10.806, 21.953], [8.962, 9.057, 20.85], [3.098, 1.964, 15.467], [8.863, 1.678, 18.592], [0.25, 8.22, 14.922], [4.823, 7.306, 20.569], [3.709, 5.557, 20.862], [2.296, 10.813, 20.376], [8.491, 3.913, 16.662], [1.353, 10.747, 14.201], [9.317, 2.061, 16.394], [5.685, 3.931, 16.705], [0.256, 6.793, 13.883], [6.616, 5.459, 14.201], [9.521, 1.724, 14.353], [7.484, 7.44, 14.905], [9.472, 3.901, 12.907], [6.417, 8.9, 17.852], [8.093, 4.919, 13.211], [0.964, 5.563, 18.125]]}, "run_times": ["melt and quench of 2 cells with the learned potential PET-MAD, 64 runs (155 atoms): 1,915 to 4,981 s each on 4 vCPUs (AMD EPYC, Intel Xeon).", "r²SCAN relaxation, 128 runs (155 atoms): 108 to 999 s each on 16 vCPUs (AMD EPYC, Intel Xeon).", "HSE06 single point, 4 runs (155 atoms): 549 to 798 s each on 16 vCPUs (AMD EPYC, Intel Xeon)."]}